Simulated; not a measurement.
{"formula": "AlP", "space_group": "F-43m", "property": "the band gap in LAK, TASK, mTASK or HLE17, semilocal stand-ins for a hybrid", "method": {"name": "a meta-GGA made for gaps, starting from the crystal as relaxed in r²SCAN", "program": "VASP 6.6.1", "settings": {"functional": "HLE17"}, "run_in": "HLE17", "in_general": "Each meta-GGA is self-consistent on the ground state's structure and magnetic order, without spin–orbit coupling. In our tests against measured gaps, mean errors for s–p semiconductors and wide-gap insulators were: TASK +0.1 and −0.5 eV, mTASK +0.4 and +0.5, LAK −0.2 and −2.4, HLE17 −0.3 and −1.7, and r²SCAN −0.6 and −2.5. All were low for oxides with empty d shells, and TASK averaged −0.7 in oxides and fluorides. VASP gives the levels, and our own scripts find the band edges. Any check in GPAW calls Libxc through a wrapper of our own for LAK and HLE17, and makes some of its PAW files afresh.", "caveats": ["HLE17's authors scaled its exchange and correlation empirically, partly to match semiconductors' measured band gaps, and this crystal may have been among those used."]}, "structure": {"cell": {"a": 5.479}, "sites": [["Al", "4a", 0, 0, 0], ["P", "4c", 0.25, 0.25, 0.25]], "relaxed_in": "r²SCAN", "starting_structure": "a measured one from the Crystallography Open Database"}, "values": {"band_gap_in_HLE17_in_eV": 2.78, "excess_of_the_least_direct_gap_over_the_band_gap_in_HLE17_in_eV": 1.09}, "notes_on_the_results": {"notes": ["Band gap in HLE17, by VASP, on the structure that r²SCAN gave: 2.78 eV, indirect, from Γ to X. The least direct gap is 3.87 eV, at Γ.", "Band gap in r²SCAN itself, by our DFT code in the ground state: 1.93 eV, indirect, from Γ to X."]}, "run_times": {"this_calculation": ["VASP, HLE17 ground state and band-edge search (2 atoms, 6×6×6 k-mesh): 30 s on 16 vCPUs (AMD EPYC)."]}}